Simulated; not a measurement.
{"formula": "Sc2MnPt3Si4", "space_group": "P-4m2", "property": "magnetocrystalline anisotropy and orbital moments", "method": {"name": "r²SCAN with spin–orbit coupling, in the projected form, by second variation, summed by tetrahedra", "program": "dft", "known_error": "On 20 ferromagnetic metals in our tests, given their measured structures and orders, it had the measured easy direction for 16 and the anisotropy constant within a factor of two for 10, but another order can reverse its sign. r²SCAN has no unique form for spins that can tilt. On 60 random magnets with small cells, in the DFT code but with smearing, older PAW data and coarser k-meshes, the spin–orbit part in its multicollinear form, which we trust less, differed from the projected form's by a median of 21%, and had the other sign for 6. In the projected form, second variation came within 10% of self-consistent runs for 56 of the 58 of those that had both."}, "notes": ["In the calculated order, spins are opposed in half of the Mn–Mn pairs at 3.87 Å and in all at 5.47 Å. The real crystal's pattern can be another.", "With so heavy an element, second variation can be a third off a self-consistent result.", "The anisotropy is for 0 K, and includes the dipolar energy. We haven't tested the orbital moments against measurements.", "An element's sites are numbered as they come in the structure.", "The remaining notes are on the crystal's structure and ground state.", "r²SCAN can give a metal moments that are too large, or that the real one lacks, and can choose the wrong order."], "caution": "The crystal's structure or ground state is in some doubt; see the notes after the results.", "values": {"anisotropy_constant_MJ_per_m3": 1.66, "anisotropy_energy_meV_per_magnetic_atom": 1.7, "easy_axis": "a", "hard_axis": "c", "direction_is_clear_of_the_k_point_error": true, "orbital_moments_μB": {"spins along a": {"Sc": 0.002, "Mn": 0.047, "Pt2": 0.008}, "spins along b": {"Sc": 0.007, "Mn": 0.045, "Pt2": 0.008}}}, "structure": {"cell": {"a": 3.867, "c": 10.719}, "sites": [["Sc", "2g", 0, 0.5, 0.234], ["Mn", "1a", 0, 0, 0], ["Pt", "1b", 0.5, 0.5, 0], ["Pt", "2g", 0, 0.5, 0.6363], ["Si", "1c", 0.5, 0.5, 0.5], ["Si", "1d", 0, 0, 0.5], ["Si", "2g", 0, 0.5, 0.856]], "relaxed_in": "r²SCAN", "starting_structure": "a calculated one from the Alexandria database"}, "ground_state": {"method": "r²SCAN", "program": "dft", "energy_above_hull_meV_per_atom": 19, "magnetic_order": "antiferromagnetic"}, "notes_on_the_results": {"notes": ["Spin–orbit coupling is added to the collinear state by second variation. In r²SCAN the spin moments within atomic spheres are Mn ±3.37; Si3 ±0.04 and 0.00 μB.", "The easiest direction is a. Spins along b cost 1.66 meV per magnetic atom more, and along c, the hardest, 2.66. The barrier between the first two is K = 1.66 MJ/m³, to within about 0.05 from the k-points and how they are summed. The order has less symmetry than the crystal, and this is for the domain whose spins are reversed by the shortest step along b and kept by that along a.", "In meV per magnetic atom, the energy along b less that along a is made of +1.59 from spin–orbit coupling in second variation with smearing, +0.01 from removing the smearing and +0.06 from the dipolar fields between the atoms (without a sample's shape). Half the change in each element's spin–orbit energy is Sc +0.00, Mn −0.08, Pt +1.36, Si +0.00. That splits what two elements cause together equally between them, and would add up to the first part if second order were exact.", "Orbital moments are means over a site's atoms, projected on orthogonalised (Löwdin) atomic orbitals, in second variation, and positive where parallel to the atom's spin.", "The dipolar part is summed over the spin density of the run without spin–orbit coupling. It leaves out each atom's field on itself, taking an atom to be all the points that lie nearest to it.", "In its projected form, r²SCAN sees the spin density only along the direction that is being tested, so a tilt of the spins away from that direction has no exchange field.", "The finest k-mesh has 4,050 points. The directions' energies are summed on it by tetrahedra, which have no smearing but converge more slowly with the k-mesh. The density, the spin and orbital moments and the elements' shares have a Gaussian smearing of 0.1 eV. The PAW data and the cutoff, of 627 eV, are the defaults of the DFT code.", "The remaining notes are on the crystal's structure and ground state.", "In its magnetic order, a distortion shifts atoms by up to 0.01 Å, which is averaged out in the structure that is given."]}, "run_times": {"this_property": ["r²SCAN single point (20 atoms, 150 k-points, spin-polarised): 69 s on 8 vCPUs (Intel Xeon).", "NumPy and SciPy, dipolar sum over the spin density: 18 s on 8 vCPUs (Intel Xeon).", "r²SCAN single point with force-theorem magnetic anisotropy, continued from the converged state, 2 runs (20 atoms, 150 k-points, spin-polarised): 11 min (1,200-point k-mesh for the non-self-consistent bands) and 27 min (4,050-point k-mesh for the non-self-consistent bands) on 8 vCPUs (Intel Xeon).", "Together these used 5.2 vCPU-hours."]}}